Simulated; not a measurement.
{"series": "The Si adatom on Pt2Si (space group I4/mmm)", "what_changes": "the face", "about": "These values are gathered from the members' own records, and the series may have further members that aren't given here. A pair of members is compared in the methods that have both. The methods disagree on it if two put it in opposite orders, each by more than any stated margin, and it's otherwise too close to tell if one is within that margin. Signs are counted likewise. A percentage is null where the mean size is within the margin. Agreement between methods doesn't show that they're right.", "quantities": [{"quantity": "its migration barrier in the easiest direction, in eV", "methods_and_checks": ["Plane-wave DFT, on the structures of each member's meta-GGA, which began from a learned potential's search. PBEsol and RPBE are single points. A migration barrier is the highest saddle of the lowest route found on which the defect advances without end, over the lowest form that has the same atoms, which needn't lie on that route. The faces are bare and relaxed, and are ideal cuts unless a note says otherwise. A plane's energy here is the mean of an ideal cut's two sides, so a single face of another plane can be lower. This method missed its lab check. The main method differed from 11 measured barriers of a metal's own adatom, on faces of Al, Cu, Ir, Rh and W, by 22% on average (9 too high), and gave no value for 1 more. Our limit for passing is 20%. Vacancies, formation energies and compounds' faces are unchecked."], "members": [{"member": "(001)", "note": "Its cell has 80 sites. In r²SCAN the Si vacancy on (001) forms for under 0.15 eV, so in equilibrium this face wouldn't stay as it was cut.", "r²SCAN": 0.18, "PBEsol": 0.25, "RPBE": 0.19}, {"member": "(101)", "note": "Its cell has 72 sites. In r²SCAN the Pt vacancy on (101) forms for under 0.15 eV, so in equilibrium this face wouldn't stay as it was cut.", "r²SCAN": 0.38, "PBEsol": 0.48, "RPBE": 0.37}, {"member": "(110)", "note": "Its cell has 80 sites.", "r²SCAN": 0.12, "PBEsol": 0.2, "RPBE": 0.13}], "agreement": {"margin": 0.05, "all methods": {"on_each_member's_sign": {"agree": 3, "disagree": 0}, "on_each_pair's_order": {"agree": 2, "disagree": 0, "too_close_to_tell": 1}}, "PBEsol against r²SCAN": {"on_each_member's_sign": {"agree": 3, "disagree": 0}, "on_each_pair's_order": {"agree": 2, "disagree": 0, "too_close_to_tell": 1}, "mean_difference": 0.0833, "mean_absolute_difference_as_percent_of_the_mean_size": 36.8, "mean_absolute_difference_in_changes_between_members_as_percent_of_their_mean_size": 11.5}, "RPBE against r²SCAN": {"on_each_member's_sign": {"agree": 3, "disagree": 0}, "on_each_pair's_order": {"agree": 3, "disagree": 0}, "mean_difference": 0.00333, "mean_absolute_difference_as_percent_of_the_mean_size": 4.4, "mean_absolute_difference_in_changes_between_members_as_percent_of_their_mean_size": 7.7}}}, {"quantity": "its activation energy in the easiest direction, with its effective formation from the bulk at the exact composition, in eV", "methods_and_checks": ["Plane-wave DFT, on the structures of each member's meta-GGA, which began from a learned potential's search. PBEsol and RPBE are single points. A migration barrier is the highest saddle of the lowest route found on which the defect advances without end, over the lowest form that has the same atoms, which needn't lie on that route. The faces are bare and relaxed, and are ideal cuts unless a note says otherwise. A plane's energy here is the mean of an ideal cut's two sides, so a single face of another plane can be lower. This method missed its lab check. The main method differed from 11 measured barriers of a metal's own adatom, on faces of Al, Cu, Ir, Rh and W, by 22% on average (9 too high), and gave no value for 1 more. Our limit for passing is 20%. Vacancies, formation energies and compounds' faces are unchecked."], "members": [{"member": "(001)", "note": "Its cell has 80 sites. In r²SCAN the Si vacancy on (001) forms for under 0.15 eV, so in equilibrium this face wouldn't stay as it was cut.", "r²SCAN": 2.17, "PBEsol": 2.16, "RPBE": 2.0}, {"member": "(101)", "note": "Its cell has 72 sites. In r²SCAN the Pt vacancy on (101) forms for under 0.15 eV, so in equilibrium this face wouldn't stay as it was cut.", "r²SCAN": 1.42, "PBEsol": 1.4, "RPBE": 1.32}, {"member": "(110)", "note": "Its cell has 80 sites.", "r²SCAN": 1.84, "PBEsol": 1.84, "RPBE": 1.71}], "agreement": {"margin": 0.05, "all methods": {"on_each_member's_sign": {"agree": 3, "disagree": 0}, "on_each_pair's_order": {"agree": 3, "disagree": 0}}, "PBEsol against r²SCAN": {"on_each_member's_sign": {"agree": 3, "disagree": 0}, "on_each_pair's_order": {"agree": 3, "disagree": 0}, "mean_difference": -0.01, "mean_absolute_difference_as_percent_of_the_mean_size": 0.6, "mean_absolute_difference_in_changes_between_members_as_percent_of_their_mean_size": 2.7}, "RPBE against r²SCAN": {"on_each_member's_sign": {"agree": 3, "disagree": 0}, "on_each_pair's_order": {"agree": 3, "disagree": 0}, "mean_difference": -0.133, "mean_absolute_difference_as_percent_of_the_mean_size": 7.4, "mean_absolute_difference_in_changes_between_members_as_percent_of_their_mean_size": 9.3}}}]}